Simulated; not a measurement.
{"material": "Nb₃Au₂ on InP(001)", "family": "metallic compounds on III–V and II–VI semiconductors", "design": {"semiconductor": "InP", "face": "(001)", "contact": "Nb3Au2"}, "name": "Nb₃Au₂ on InP(001)", "semiconductor": "InP", "semiconductor_face": "(001)", "contact": "Nb3Au2", "contact_structure": "relaxed from COD 1510447", "contact_space_group": "I4/mmm", "spin": "none, so any magnetic order is left out", "terminating_element": null, "segregated_element": null, "method": "Periodic cells of alternating semiconductor and contact, each with two interfaces and its own orientation of the contact, which takes the strain. The learned potential PET-MAD chose each cell's endings and arrangement. Our DFT code then relaxed all but the semiconductor's middle in r²SCAN (PAW, 480 eV). A barrier joins r²SCAN's Fermi level to the bulk's HSE06 band edges through the electrostatic potential in that middle, with spin–orbit coupling in the valence edge. It and the interface energy are means of the cell's two interfaces. The interface energy is against the bulk semiconductor and the strained contact, whose strain energy is the learned potential's, at the chemical potentials given, which are in the middle of any range that is left free, and against the pure element for any added atoms. That with no reservoir has each cell at the potentials that favour it least, of those that the two crystals allow. A relaxation has settled once its forces are under 0.12 eV/Å and the next step promises under 0.03 eV, or once they are under 0.35 eV/Å and two steps have gained under 0.03 eV.", "check_against_measurements": {"summary": "This method failed its comparison with measurements on such contacts. Against 47 published barriers of cleanly laid contacts on III–V crystals, nearly all pure metals and two on an antimony-covered face, it was 0.30 eV off (root mean square), and 0.19 eV too low on average. The difference between two contacts on one crystal was 0.22 eV off, which is worse than the 0.17 eV of predicting none, though the difference between two semiconductors under one metal did beat that. These compounds, the ordered alloys and interface energies are unchecked. So these values are this method's, and aren't known to be a real contact's.", "properties": {}}, "notes": ["every interface is clean and at 0 K; the search lets the outer 3 to 4 Å of each crystal mix, which for a reactive metal can take up most or all of the contact, as that may be only 11 Å thick", "the search is short and can miss the lowest arrangement, and the barriers have no image lowering or band bending", "the k-mesh is shifted to leave out the zone's centre, so states at a band's very edge aren't sampled; a negative barrier means that the Fermi level lies in the band, and its size is rough", "VASP supplied the band edges' small steps from the k-mesh to the true extrema, and the spin–orbit shift"], "caution": "Some of these results are doubtful; see the notes after them.", "electron_barrier_eV": 0.4, "hole_barrier_eV": 0.94, "hse06_band_gap_eV": 1.34, "interface_energy_J_per_m2": -0.19, "interface_energy_with_no_reservoir_J_per_m2": 0.33, "values_are": "means over the cells", "cells_without_a_result": 0, "barrier_standard_error_eV": 0.18, "barrier_standard_error_is": "from the difference between a cell's two interfaces", "chemical_potentials_against_the_elements_eV": {"In": -0.38, "P": -0.38, "Nb": -0.16, "Au": -0.24}, "cells": [{"contact_face": "(001)", "contact_strains_percent": [-3.0, -3.0], "area_angstrom2": 87.1, "formula": "Au32In40Nb64P48", "electron_barrier_eV": 0.4, "hole_barrier_eV": 0.94, "interface_energy_J_per_m2": -0.19, "rough_electron_barriers_at_the_semiconductors_upper_and_lower_faces_from_the_field_in_its_middle_eV": [0.21, 0.58], "k_mesh": [4, 4, 1], "largest_force_eV_per_angstrom": 0.077, "relaxation_settled": true, "thickest_mixed_layer_angstrom": 0.0, "contact_atoms": 96, "contact_atoms_over_3.6_angstrom_from_the_semiconductors": 67, "structure_from_the_learned_potential": {"lattice_angstrom": [[4.174, 8.349, 0.0], [-8.349, 4.174, 0.0], [0.279, -3.814, 44.306]], "species": ["Nb", "Nb", "Nb", "Nb", "Nb", "Nb", "Nb", "Nb", "Nb", "Nb", "Nb", "Nb", "Nb", "Nb", "Nb", "Nb", "Nb", "Nb", "Nb", "Nb", "Nb", "Nb", "Nb", "Nb", "P", "P", "P", "P", "P", "P", "In", "In", "In", "In", "In", "P", "P", "P", "P", "P", "In", "In", "In", "In", "In", "P", "P", "P", "P", "P", "In", "In", "In", "In", "In", "P", "P", "P", "P", "P", "In", "In", "In", "In", "In", "P", "P", "P", "P", "P", "In", "In", "In", "In", "In", "P", "P", "P", "P", "P", "In", "In", "In", "In", "In", "P", "P", "P", "P", "P", "In", "In", "In", "In", "In", "P", "P", "P", "P", "P", "In", "In", "In", "In", "In", "P", "P", "P", "P", "P", "P", "P", "Nb", "Nb", "Nb", "Nb", "Nb", "Nb", "Nb", "Nb", "Nb", "Nb", "Nb", "Nb", "Nb", "Nb", "Nb", "Nb", "Au", "Au", "Au", "Au", "Au", "Au", "Au", "Au", "Au", "Au", "Au", "Au", "Au", "Au", "Au", "Au", "Nb", "Nb", "Nb", "Nb", "Nb", "Nb", "Nb", "Nb", "Nb", "Nb", "Nb", "Nb", "Nb", "Nb", "Nb", "Nb", "Nb", "Nb", "Nb", "Nb", "Nb", "Nb", "Nb", "Nb", "Au", "Au", "Au", "Au", "Au", "Au", "Au", "Au", "Au", "Au", "Au", "Au", "Au", "Au", "Au", "Au"], "cartesian_positions_angstrom": [[-3.092, 1.991, -16.566], [-1.01, 6.168, -16.566], [-4.131, 5.118, -16.564], [-7.273, 4.08, -16.55], [0.029, 3.042, -16.553], [-5.186, 8.261, -16.549], [2.113, 7.219, -16.547], [-2.047, 9.294, -16.545], [-5.166, 3.027, -15.002], [-2.047, 4.082, -15.003], [-3.086, 7.201, -15.001], [-1.014, 0.973, -14.993], [1.059, 5.138, -14.993], [-6.225, 6.171, -14.98], [0.033, 8.262, -14.976], [-4.14, 10.35, -14.96], [-7.246, 4.097, -13.41], [-5.211, 8.255, -13.411], [-4.139, 5.119, -13.278], [-2.042, 9.296, -13.27], [2.11, 7.234, -13.277], [0.083, 3.036, -13.186], [-1.018, 6.186, -13.113], [-3.083, 1.998, -13.112], [-2.036, 4.089, -12.387], [-3.234, 7.275, -12.343], [-0.9, 0.881, -12.337], [-5.248, 3.076, -12.331], [1.149, 5.134, -12.325], [0.036, 8.268, -12.309], [-6.473, 6.302, -10.76], [2.701, 6.224, -10.249], [-1.621, 6.28, -10.269], [-2.492, 2.012, -10.259], [-2.704, 10.434, -10.26], [-6.319, 4.28, -8.992], [-6.218, 8.241, -8.939], [-2.047, 8.369, -8.824], [-2.085, 4.156, -8.839], [2.061, 8.284, -8.803], [-0.002, 8.353, -7.301], [-4.238, 4.206, -7.446], [-4.176, 8.298, -7.382], [0.016, 0.041, -7.382], [0.049, 4.149, -7.414], [-4.178, 2.132, -5.913], [-4.178, 6.237, -5.896], [-4.17, 10.432, -5.935], [0.006, 2.099, -5.893], [0.001, 6.228, -5.904], [2.087, 6.262, -4.428], [-2.087, 2.087, -4.428], [-2.087, 6.262, -4.428], [-2.087, 10.436, -4.428], [-6.262, 6.262, -4.428], [2.087, 8.349, -2.952], [-2.087, 4.174, -2.952], [-2.087, 8.349, -2.952], [-6.262, 4.174, -2.952], [2.087, 4.174, -2.952], [-4.174, 8.349, -1.476], [0.0, 0.0, -1.476], [0.0, 4.174, -1.476], [0.0, 8.349, -1.476], [-4.174, 4.174, -1.476], [-4.174, 10.436, 0.0], [0.0, 2.087, 0.0], [0.0, 6.262, 0.0], [-4.174, 2.087, 0.0], [-4.174, 6.262, 0.0], [-2.087, 6.262, 1.476], [-2.087, 10.436, 1.476], [-6.262, 6.262, 1.476], [2.087, 6.262, 1.476], [-2.087, 2.087, 1.476], [-2.087, 8.349, 2.952], [-6.262, 4.174, 2.952], [2.087, 4.174, 2.952], [2.087, 8.349, 2.952], [-2.087, 4.174, 2.952], [0.0, 4.174, 4.428], [0.0, 8.349, 4.428], [-4.174, 4.174, 4.428], [-4.174, 8.349, 4.428], [0.0, 0.0, 4.428], [0.054, 6.251, 5.915], [-4.204, 2.098, 5.923], [-4.172, 6.252, 5.893], [-4.151, 10.449, 5.912], [-0.042, 2.081, 5.933], [-6.27, 6.247, 7.344], [2.147, 6.255, 7.402], [-2.148, 2.127, 7.418], [-2.059, 6.207, 7.322], [-2.103, 10.514, 7.429], [-2.109, 8.331, 8.743], [-6.21, 8.313, 8.853], [2.005, 8.355, 8.898], [-2.165, 4.197, 8.938], [-6.205, 4.242, 8.982], [-4.103, 7.595, 10.194], [-0.057, 0.454, 10.256], [0.015, 4.201, 10.32], [-0.133, 8.032, 10.33], [-4.173, 4.518, 10.692], [-1.744, 5.474, 12.36], [-0.734, 2.303, 12.382], [1.426, 6.522, 12.411], [-2.811, 8.703, 12.425], [0.311, 9.769, 12.43], [-6.014, 7.528, 12.467], [-3.803, 11.715, 12.504], [-3.871, 6.496, 13.003], [-0.715, 7.575, 13.186], [0.302, 4.446, 13.242], [-2.793, 3.431, 13.338], [-4.915, 9.619, 13.408], [2.385, 8.608, 13.414], [-1.756, 10.705, 13.469], [-7.009, 5.499, 13.467], [-1.823, 5.552, 15.018], [-2.82, 8.522, 15.034], [-4.864, 4.51, 15.062], [0.292, 9.647, 15.056], [1.299, 6.535, 15.057], [-0.73, 2.368, 15.065], [-5.907, 7.512, 15.077], [-3.85, 11.753, 15.099], [0.299, 4.441, 16.538], [-4.912, 9.646, 16.544], [-2.814, 3.408, 16.554], [-1.775, 10.688, 16.562], [2.389, 8.616, 16.58], [-0.744, 7.576, 16.621], [-6.996, 5.476, 16.624], [-3.852, 6.526, 16.662], [0.315, 9.674, 18.202], [-1.759, 5.462, 18.216], [-4.906, 4.41, 18.207], [-3.871, 11.722, 18.198], [-2.831, 8.639, 18.214], [-5.968, 7.588, 18.206], [-0.742, 2.359, 18.199], [1.362, 6.511, 18.193], [-2.818, 3.395, 19.793], [-0.73, 7.574, 19.779], [-3.866, 6.526, 19.783], [-6.998, 5.478, 19.773], [-1.778, 10.701, 19.796], [-4.914, 9.657, 19.795], [0.313, 4.438, 19.799], [2.398, 8.611, 19.777], [-1.775, 5.488, 21.376], [0.314, 9.659, 21.375], [-2.819, 8.614, 21.376], [-5.95, 7.57, 21.377], [-4.907, 4.444, 21.376], [-3.864, 11.748, 21.375], [1.354, 6.531, 21.375], [-0.731, 2.352, 21.374], [-2.82, 3.399, 22.967], [-0.732, 7.574, 22.965], [-3.864, 6.53, 22.965], [-6.995, 5.487, 22.966], [-1.775, 10.704, 22.965], [-4.906, 9.661, 22.968], [0.311, 4.443, 22.967], [2.399, 8.617, 22.967], [-1.779, 5.486, 24.534], [0.309, 9.659, 24.536], [-2.817, 8.615, 24.536], [-5.948, 7.571, 24.536], [-4.907, 4.442, 24.536], [-3.858, 11.745, 24.534], [1.355, 6.527, 24.534], [-0.732, 2.355, 24.534], [-2.821, 3.399, 26.169], [-0.733, 7.566, 26.17], [-3.863, 6.527, 26.184], [-6.992, 5.484, 26.169], [-1.775, 10.702, 26.182], [-4.902, 9.657, 26.168], [0.311, 4.44, 26.169], [2.403, 8.612, 26.16]]}, "structure_relaxed_in_r2scan": {"lattice_angstrom": [[4.174, 8.349, 0.0], [-8.349, 4.174, 0.0], [0.287, -3.858, 44.085]], "species": ["Nb", "Nb", "Nb", "Nb", "Nb", "Nb", "Nb", "Nb", "Nb", "Nb", "Nb", "Nb", "Nb", "Nb", "Nb", "Nb", "Nb", "Nb", "Nb", "Nb", "Nb", "Nb", "Nb", "Nb", "P", "P", "P", "P", "P", "P", "In", "In", "In", "In", "In", "P", "P", "P", "P", "P", "In", "In", "In", "In", "In", "P", "P", "P", "P", "P", "In", "In", "In", "In", "In", "P", "P", "P", "P", "P", "In", "In", "In", "In", "In", "P", "P", "P", "P", "P", "In", "In", "In", "In", "In", "P", "P", "P", "P", "P", "In", "In", "In", "In", "In", "P", "P", "P", "P", "P", "In", "In", "In", "In", "In", "P", "P", "P", "P", "P", "In", "In", "In", "In", "In", "P", "P", "P", "P", "P", "P", "P", "Nb", "Nb", "Nb", "Nb", "Nb", "Nb", "Nb", "Nb", "Nb", "Nb", "Nb", "Nb", "Nb", "Nb", "Nb", "Nb", "Au", "Au", "Au", "Au", "Au", "Au", "Au", "Au", "Au", "Au", "Au", "Au", "Au", "Au", "Au", "Au", "Nb", "Nb", "Nb", "Nb", "Nb", "Nb", "Nb", "Nb", "Nb", "Nb", "Nb", "Nb", "Nb", "Nb", "Nb", "Nb", "Nb", "Nb", "Nb", "Nb", "Nb", "Nb", "Nb", "Nb", "Au", "Au", "Au", "Au", "Au", "Au", "Au", "Au", "Au", "Au", "Au", "Au", "Au", "Au", "Au", "Au"], "cartesian_positions_angstrom": [[-3.099, 2.027, -16.478], [-1.017, 6.205, -16.476], [-4.133, 5.152, -16.441], [-7.271, 4.117, -16.388], [0.012, 3.079, -16.436], [-5.198, 8.29, -16.392], [2.107, 7.262, -16.432], [-2.05, 9.323, -16.432], [-5.207, 3.081, -14.909], [-2.06, 4.122, -14.932], [-3.122, 7.244, -14.907], [-0.995, 0.998, -14.902], [1.087, 5.161, -14.908], [-6.235, 6.212, -14.814], [0.029, 8.296, -14.911], [-4.148, 10.383, -14.833], [-7.271, 4.114, -13.288], [-5.2, 8.316, -13.298], [-4.116, 5.132, -13.23], [-2.026, 9.307, -13.267], [2.081, 7.298, -13.264], [0.001, 3.118, -13.198], [-1.013, 6.216, -13.089], [-3.108, 2.038, -13.088], [-2.059, 4.128, -12.283], [-3.204, 7.318, -12.243], [-0.929, 0.935, -12.237], [-5.252, 3.089, -12.241], [1.132, 5.176, -12.246], [0.024, 8.302, -12.197], [-6.298, 6.25, -10.824], [2.739, 6.202, -10.203], [-1.585, 6.319, -10.194], [-2.574, 1.993, -10.196], [-2.742, 10.463, -10.217], [-6.292, 4.3, -8.99], [-6.229, 8.194, -8.975], [-2.041, 8.415, -8.794], [-2.088, 4.16, -8.846], [2.047, 8.256, -8.785], [-0.0, 8.344, -7.277], [-4.222, 4.214, -7.432], [-4.19, 8.288, -7.396], [0.024, 0.047, -7.399], [0.048, 4.122, -7.428], [-4.177, 2.135, -5.9], [-4.178, 6.244, -5.885], [-4.172, 10.431, -5.94], [0.004, 2.09, -5.885], [0.001, 6.204, -5.899], [2.087, 6.262, -4.428], [-2.087, 2.087, -4.428], [-2.087, 6.262, -4.428], [-2.087, 10.436, -4.428], [-6.262, 6.262, -4.428], [2.087, 8.349, -2.952], [-2.087, 4.174, -2.952], [-2.087, 8.349, -2.952], [-6.262, 4.174, -2.952], [2.087, 4.174, -2.952], [-4.174, 8.349, -1.476], [0.0, 0.0, -1.476], [0.0, 4.174, -1.476], [0.0, 8.349, -1.476], [-4.174, 4.174, -1.476], [-4.174, 10.436, 0.0], [0.0, 2.087, 0.0], [0.0, 6.262, 0.0], [-4.174, 2.087, 0.0], [-4.174, 6.262, 0.0], [-2.087, 6.262, 1.476], [-2.087, 10.436, 1.476], [-6.262, 6.262, 1.476], [2.087, 6.262, 1.476], [-2.087, 2.087, 1.476], [-2.087, 8.349, 2.952], [-6.262, 4.174, 2.952], [2.087, 4.174, 2.952], [2.087, 8.349, 2.952], [-2.087, 4.174, 2.952], [0.0, 4.174, 4.428], [0.0, 8.349, 4.428], [-4.174, 4.174, 4.428], [-4.174, 8.349, 4.428], [0.0, 0.0, 4.428], [0.047, 6.255, 5.908], [-4.193, 2.099, 5.915], [-4.179, 6.253, 5.897], [-4.172, 10.454, 5.902], [-0.048, 2.084, 5.929], [-6.282, 6.261, 7.357], [2.133, 6.28, 7.41], [-2.145, 2.115, 7.435], [-2.06, 6.206, 7.334], [-2.109, 10.511, 7.394], [-2.097, 8.35, 8.725], [-6.206, 8.34, 8.859], [1.974, 8.36, 8.941], [-2.151, 4.188, 8.94], [-6.234, 4.23, 8.955], [-4.087, 7.638, 10.153], [-0.059, 0.375, 10.268], [0.036, 4.238, 10.347], [-0.185, 8.003, 10.391], [-4.192, 4.604, 10.597], [-1.718, 5.453, 12.381], [-0.726, 2.276, 12.358], [1.399, 6.493, 12.416], [-2.796, 8.643, 12.435], [0.34, 9.753, 12.476], [-6.031, 7.468, 12.481], [-3.781, 11.704, 12.556], [-3.892, 6.402, 12.881], [-0.72, 7.549, 13.259], [0.314, 4.414, 13.252], [-2.746, 3.434, 13.406], [-4.917, 9.573, 13.369], [2.393, 8.573, 13.422], [-1.74, 10.668, 13.504], [-6.984, 5.474, 13.507], [-1.845, 5.541, 15.01], [-2.842, 8.568, 15.015], [-4.866, 4.461, 15.142], [0.307, 9.664, 15.092], [1.353, 6.51, 15.06], [-0.74, 2.299, 15.05], [-5.906, 7.503, 15.086], [-3.828, 11.696, 15.148], [0.281, 4.415, 16.485], [-4.9, 9.61, 16.584], [-2.791, 3.408, 16.592], [-1.754, 10.667, 16.621], [2.4, 8.599, 16.585], [-0.748, 7.582, 16.563], [-6.985, 5.455, 16.628], [-3.851, 6.524, 16.661], [0.332, 9.651, 18.214], [-1.746, 5.47, 18.211], [-4.898, 4.408, 18.222], [-3.868, 11.712, 18.206], [-2.814, 8.615, 18.228], [-5.985, 7.566, 18.21], [-0.728, 2.342, 18.2], [1.344, 6.499, 18.182], [-2.81, 3.385, 19.79], [-0.725, 7.563, 19.781], [-3.864, 6.515, 19.783], [-6.993, 5.459, 19.785], [-1.769, 10.688, 19.796], [-4.912, 9.641, 19.788], [0.31, 4.423, 19.791], [2.405, 8.593, 19.776], [-1.771, 5.474, 21.332], [0.317, 9.647, 21.336], [-2.816, 8.603, 21.336], [-5.95, 7.558, 21.333], [-4.904, 4.429, 21.339], [-3.861, 11.733, 21.336], [1.358, 6.517, 21.325], [-0.728, 2.34, 21.328], [-2.812, 3.387, 22.875], [-0.725, 7.56, 22.872], [-3.858, 6.521, 22.875], [-6.994, 5.479, 22.876], [-1.774, 10.692, 22.88], [-4.905, 9.652, 22.874], [0.316, 4.431, 22.869], [2.403, 8.607, 22.875], [-1.774, 5.476, 24.449], [0.312, 9.65, 24.452], [-2.812, 8.604, 24.455], [-5.943, 7.563, 24.45], [-4.906, 4.434, 24.454], [-3.856, 11.738, 24.453], [1.359, 6.518, 24.452], [-0.73, 2.347, 24.455], [-2.825, 3.395, 26.088], [-0.734, 7.56, 26.09], [-3.859, 6.52, 26.113], [-6.984, 5.479, 26.092], [-1.774, 10.694, 26.112], [-4.893, 9.646, 26.088], [0.315, 4.433, 26.072], [2.403, 8.606, 26.072]]}}], "notes_on_the_results": {"notes": ["in cell 1 the two interfaces together are rich in the semiconductor's anions, as the search could choose among a face's endings and add atoms; a real contact with fewer to draw on could have another barrier", "a negative interface energy may mean that the two crystals gain by reacting, or may come from where a free chemical potential was put in its range. The barrier is that of the arrangements found, and another search could give a different one", "the search could add or remove atoms at the chemical potentials given, as if from a reservoir, and the interface energy includes what that gained; had the two crystals been their only source, with pure elements left over, the same cells would give 0.33 J/m², or less if those elements reacted in turn"]}, "run_times": ["structure search with the learned potential PET-MAD (184 atoms): 1,040 s on 16 vCPUs (AMD EPYC).", "r²SCAN relaxation in our DFT code (184 atoms): 506 s on 16 vCPUs (AMD EPYC).", "r²SCAN single point in our DFT code (184 atoms): 1,014 s on 60 vCPUs (AMD EPYC)."]}